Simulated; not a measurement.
{"subject": "Diffusion of one Fe adatom on monolayer 1T-ZrS₂", "series": ["Adatoms on monolayer 1T-ZrS₂, in which the adatom changes", "Fe adatoms on free-standing monolayers, in which the monolayer changes"], "substrate": "The cell has Zr₁₆S₃₂ and one adatom, in 14.71 × 14.71 Å at 60°, and is 18.4 Å high. The sheet is free-standing, with no atom held, and its unstrained r²SCAN+rVV10 lattice constant is 3.678 Å. The clean slab was relaxed in each semilocal method, also from one random shake, which found nothing lower by over 0.02 eV.", "method": {"r²SCAN+rVV10": "Plane-wave PAW in the DFT code, with a cutoff of 510 eV (the middle of a smooth one), 2 × 2 k-points centred on Γ, Gaussian smearing of 0.01 eV extrapolated to zero, and a dipole correction. Spin is collinear, with a free moment. Each site and saddle is converged to 0.03 eV/Å on DFT's own forces, and each saddle's DFT curvature along its path is negative or nearly zero, unless a doubt says otherwise. Forces had an SCF tolerance of 1e-6 eV an atom, which is looser than the default. Each energy had the default, and the program's search for lower electronic states.", "rev-vdW-DF2": "Converged in the same way at its own lattice constant (-0.4%), with a cutoff of 420 eV. Its points began at r²SCAN+rVV10's, and it had no search of its own for other sites or paths.", "PBEsol": "Converged in the same way at its own lattice constant (-1.2%), with a cutoff of 420 eV. Its points began at r²SCAN+rVV10's, and it had no search of its own for other sites or paths.", "HSE06+D3(BJ)": "Single points on r²SCAN+rVV10's structures, at 420 eV, with the search for lower electronic states. D3 has its published weights, under which its coefficients can jump along a path, so the barriers are HSE06's without it. Only each route's highest saddle was repeated.", "search": "The learned potential PET-OMat-S v1.0.0, corrected to this case's 15 r²SCAN+rVV10 points, proposed the structures. From 8 unlike places it found 2 sites and traced 2 paths between sites. Exchange with the surface's atoms isn't covered. Every energy here is DFT's, but which sites a saddle joins, and the stability of each point in other directions, rest on that corrected potential.", "left_out": "The energies have no zero-point or thermal part, and no spin–orbit coupling. The cell is neutral, and the surface has no defects but those named."}, "known_errors": ["Against 87 measured barriers on flat faces, mostly of metals, r²SCAN+rVV10's median error is 26% (0.08 eV), more often too high than too low, which misses our mark of 20%. Between cases that share an adatom or a substrate and differ by over 0.1 eV, it has the right order in 169 of 186 pairs, with a mean error of 47% of the mean difference. The measurements have errors too, and those of different laboratories sometimes differ severalfold. Only 9 of them aren't on metals (Ge(001), Si(001), TiO2(110), graphene), and there the median error is 31% (0.09 eV), or 26% in PBEsol.", "Against 26 measured adsorption energies of metal atoms, nearly all on metals, r²SCAN+rVV10's median error is 26% (0.53 eV; always guessing the measured median gives 15%), and it binds too strongly in 21. That misses our mark of 10%.", "A harder search from other starts, begun on another potential, was made for 10 random cases of this sort. It changed 1 of 8 barriers by over 0.03 eV (+0.03 eV), and 1 more had a value in only one of the searches. Rearranged structures are only met by chance, and it met one over 0.1 eV below the usual search's lowest in none of those cases. In one its lowest site was 0.4 eV (15%) higher.", "In 5 random cases on sheets, a wider cell changed barriers by a mean of 0.01 eV (2% of their mean size) and at most 0.02 eV, and adsorption energies by a mean of 0.03 eV (1% of their mean size) and at most 0.08 eV. In 1 case the larger cell gave no barrier."], "meanings": "An adsorption energy is from the clean slab and the free atom, and is negative where the atom binds. A barrier for hopping is the highest saddle on the lowest route that was found from the adatom's lowest site to a copy of it, less that site's energy. A structure counts as rearranged, and not as a site, if an atom of the slab has left its place, or if the adatom lies over 2 Å below where it would touch the slab from above (by covalent radii).", "doubts": ["Some of these results are doubtful; see the notes after them."], "energies_eV": {"barrier for hopping, in the easiest direction": {"r²SCAN+rVV10": 1.177, "rev-vdW-DF2": 1.303, "PBEsol": 1.468, "HSE06": 0.838}, "adsorption energy": {"r²SCAN+rVV10": -3.976, "rev-vdW-DF2": -4.227, "PBEsol": -5.012, "HSE06+D3(BJ)": -3.01}}, "agreement_between_methods": ["The barrier for hopping spans 0.630 eV among these 4 methods, or 53% of their mean size.", "The adsorption energy spans 2.002 eV among these 4 methods, or 49% of their mean size.", "They agree on the sign of each energy that more than one of them gives."], "rates_per_second": {"about": "At 25, 100, 250 and 400 °C, for crossing one copy of that saddle from the site that its barrier counts from, by transition-state theory with no tunnelling or recrossing. Every method takes r²SCAN+rVV10's prefactors, which treat the adatom alone, on a held slab, as a quantum harmonic oscillator. The prefactors haven't been checked against measurements, and an error of 0.1 eV in a barrier changes a rate 49-fold at 25 °C and 5.6-fold at 400 °C.", "hopping, in the easiest direction": {"prefactor": "6.2e12, 6.1e12, 6.0e12, 6.0e12 (from vibrations of 5.2, 7.0 and 7.0 THz at the site, and 5.2 and 8.4 THz across the saddle)", "r²SCAN+rVV10": "7.8e-8, 7.7e-4, 2.8e1, 9.2e3", "rev-vdW-DF2": "5.8e-10, 1.5e-5, 1.7e0, 1.1e3", "PBEsol": "9.4e-13, 9.1e-8, 4.3e-2, 6.1e1", "HSE06": "4.2e-2, 2.9e1, 5.1e4, 3.2e6", "fastest_over_slowest": "4.5e10, 3.2e8, 1.2e6, 5.2e4"}}, "routes_in_r²SCAN+rVV10": {"barrier for hopping, in the easiest direction": "Routes of this height span the whole plane. On the corrected potential one of them has 2 moves, of 2.1 and 2.1 Å, and advances by (1.8, 3.2) Å."}, "sites_and_saddles_in_r²SCAN+rVV10": {"lowest site": {"place": "the site above a chalcogen of the lower plane", "nearest_neighbours_A": "3 S at 2.22, 3 Zr at 2.87", "height_over_the_clean_slab's_outermost_atom_A": 0.51, "most_displaced_atom_of_the_slab": "S, by 0.08 Å", "adatom's_Bader_charge_e": 0.61, "adatom's_Hirshfeld_moment_muB": 2.57, "cell's_moment_muB": 2.0, "highest_filled_and_lowest_empty_level_at_the_sampled_k_points_from_the_vacuum_eV": {"r²SCAN+rVV10": [-5.83, -5.02], "HSE06+D3(BJ)": [-5.72, -4.8]}, "atoms_around_the_adatom_A": "Fe 0.00 0.00 0.00; S 0.00 2.18 -0.45; S 1.89 -1.09 -0.45; S -1.89 -1.09 -0.45; Zr 1.81 1.05 -1.96; Zr 0.00 -2.09 -1.96; Zr -1.81 1.05 -1.96; S 0.00 0.00 -3.47"}, "saddle of the hop": {"energy_over_the_lowest_site_eV": 1.177, "place": "0.9 Å from the site above Zr", "nearest_neighbours_A": "2 S at 2.18, 1 Zr at 2.68", "height_over_the_clean_slab's_outermost_atom_A": 0.89, "most_displaced_atom_of_the_slab": "S, by 0.17 Å", "adatom's_Bader_charge_e": 0.76, "adatom's_Hirshfeld_moment_muB": 3.01, "cell's_moment_muB": 3.5, "adatom's_rough_share_of_the_motion_along_the_path": 0.91, "atoms_around_the_adatom_A": "Fe 0.00 0.00 0.00; S 2.00 0.11 -0.86; S -2.00 0.11 -0.86; Zr 0.00 -0.97 -2.49; S 0.00 -2.98 -0.87; S 0.00 3.24 -0.85; Zr 1.85 2.28 -2.37; Zr -1.85 2.28 -2.37; S 0.00 1.21 -3.80"}, "other site 1": {"energy_over_the_lowest_site_eV": 0.687, "place": "the site above Zr", "nearest_neighbours_A": "3 S at 2.25, 1 Zr at 2.42", "height_over_the_clean_slab's_outermost_atom_A": 0.68, "most_displaced_atom_of_the_slab": "Zr, by 0.31 Å", "adatom's_Bader_charge_e": 0.71, "adatom's_Hirshfeld_moment_muB": 2.71, "cell's_moment_muB": 2.0, "highest_filled_and_lowest_empty_level_at_the_sampled_k_points_from_the_vacuum_eV": {"r²SCAN+rVV10": [-5.24, -4.93]}, "atoms_around_the_adatom_A": "Fe 0.00 0.00 0.00; S 0.00 -2.14 -0.68; S -1.86 1.07 -0.68; S 1.86 1.07 -0.68; Zr 0.00 0.00 -2.42; S -3.64 -2.10 -0.67; S 3.64 -2.10 -0.67; S 0.00 4.21 -0.67; Zr -1.86 -3.19 -2.15; Zr 1.83 3.21 -2.15; Zr -3.69 -0.01 -2.15; Zr 1.86 -3.19 -2.15; Zr 3.69 -0.01 -2.15; Zr -1.83 3.21 -2.15; S 0.00 2.23 -3.65; S 1.93 -1.11 -3.65; S -1.93 -1.11 -3.65"}}, "clean_surface": {"band_edges_on_a_Γ_centred_3x3_mesh_from_the_vacuum_eV": {"r²SCAN+rVV10": [-6.8, -5.26], "HSE06+D3(BJ)": [-7.11, -5.08]}, "the_same_at_the_k_points_of_the_adatom's_runs,_which_can_miss_the_edges": {"r²SCAN+rVV10": [-6.8, -5.27], "HSE06+D3(BJ)": [-7.11, -5.08]}}, "free_atom": {"moment_muB": {"r²SCAN+rVV10": 4.0, "rev-vdW-DF2": 4.0, "PBEsol": 4.0, "HSE06+D3(BJ)": 4.0}}, "notes_on_the_results": {"doubts": ["In r²SCAN+rVV10 the saddle of the hop has partly filled or nearly touching levels, so the energy and moment there may depend on the cell and the k-mesh, and no polaron was sought.", "For the saddle of the hop, the program warned in HSE06+D3(BJ) of excitonic instability.", "For the saddle of the hop, the program warned in HSE06+D3(BJ) that the state's uneven filling of the k-points may be an artefact of exact exchange.", "In HSE06+D3(BJ) the saddle of the hop has partly filled or nearly touching levels, so the energy and moment there may depend on the cell and the k-mesh, and no polaron was sought.", "In r²SCAN+rVV10 and HSE06+D3(BJ) the spin differs between a site and its saddle. The barrier assumes that it changes freely, and a crossing of the two states elsewhere on the path could lie higher."]}, "run_times": ["r²SCAN+rVV10 scan of a sheet's lattice constant in the DFT code (3 atoms): 15 s on 8 vCPUs (AMD EPYC).", "r²SCAN+rVV10 relaxation of a clean slab (48 atoms): 91 s on 16 vCPUs (AMD EPYC).", "search for sites and paths on the learned potential PET-OMat-S v1.0.0 (49 atoms): 49 s on 8 vCPUs (AMD EPYC).", "r²SCAN+rVV10 single points that steer the search in the DFT code, 3 runs (49 atoms): 16 to 22 s each on one H100.", "search for sites and paths on the learned potential PET-OMat-S v1.0.0, corrected to the DFT points so far, 2 runs (49 atoms): 82 to 120 s each on 8 vCPUs (AMD EPYC).", "r²SCAN+rVV10 points that settle a minimum, and its search for lower states, in the DFT code, 2 runs (49 atoms): 30 to 43 s each on one H100.", "r²SCAN+rVV10 points that settle a saddle, and its search for lower states, in the DFT code (49 atoms): 35 s on one H100.", "r²SCAN+rVV10 single point of a clean slab, with the search for lower states, in the DFT code (48 atoms): 120 s on 16 vCPUs (AMD EPYC).", "r²SCAN+rVV10 states of a free atom in the DFT code (1 atoms): 74 s on 8 vCPUs (AMD EPYC).", "r²SCAN+rVV10 single point of a clean slab, for its band edges, in the DFT code (48 atoms): 8 s on one H200.", "r²SCAN+rVV10 single points for the adatom's vibrations in the DFT code, 2 runs (49 atoms): 29 to 31 s each on one H100.", "rev-vdW-DF2 scan of a sheet's lattice constant in the DFT code (3 atoms): 20 s on 8 vCPUs (AMD EPYC).", "rev-vdW-DF2 relaxation of a clean slab, 2 runs (48 atoms): 13 to 60 s each on 16 vCPUs (AMD EPYC).", "rev-vdW-DF2 single point of a clean slab, with the search for lower states, in the DFT code (48 atoms): 45 s on 16 vCPUs (AMD EPYC).", "rev-vdW-DF2 states of a free atom in the DFT code (1 atoms): 234 s on 8 vCPUs (AMD EPYC).", "rev-vdW-DF2 points that settle a minimum, and its search for lower states, in the DFT code (49 atoms): 24 s on one H100.", "rev-vdW-DF2 points that settle a saddle, and its search for lower states, in the DFT code (49 atoms): 38 s on one H100.", "PBEsol scan of a sheet's lattice constant in the DFT code (3 atoms): 11 s on 8 vCPUs (AMD EPYC).", "PBEsol relaxation of a clean slab, 2 runs (48 atoms): 12 to 39 s each on 16 vCPUs (AMD EPYC).", "PBEsol single point of a clean slab, with the search for lower states, in the DFT code (48 atoms): 30 s on 16 vCPUs (AMD EPYC).", "PBEsol states of a free atom in the DFT code (1 atoms): 20 s on 8 vCPUs (AMD EPYC).", "PBEsol points that settle a minimum, and its search for lower states, in the DFT code (49 atoms): 23 s on one H100.", "PBEsol points that settle a saddle, and its search for lower states, in the DFT code (49 atoms): 33 s on one H100.", "HSE06+D3(BJ) single point of a clean slab, with the search for lower states, in the DFT code (48 atoms): 27 s on one H200.", "HSE06+D3(BJ) states of a free atom in the DFT code (1 atoms): 105 s on 8 vCPUs (AMD EPYC 9755).", "HSE06+D3(BJ) single point of a clean slab, for its band edges, in the DFT code (48 atoms): 14 s on one H200.", "HSE06+D3(BJ) single points, with the search for lower states, in the DFT code (49 atoms): 71 s on one H100."]}